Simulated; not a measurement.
{"formula": "Zr3RhIr2Zn3", "space_group": "P-62m", "property": "Bader charges", "method": {"name": "r²SCAN, with Bader's analysis of the density", "program": "our DFT code", "known_error": "In our tests on over 100 crystals, our DFT code's and VASP's mean charges of an element differed by 0.01 e in the median, and by about 0.3 e at most, in perchlorates, where our DFT code's match a calculation with all the electrons."}, "notes": ["A Bader charge is not an oxidation state: in a salt it's usually smaller, and in an alloy it also counts how the atoms share the space.", "Our own script averages the atoms' charges, and gives any maximum of the density on a bond between two like atoms of a non-metal or metalloid to those atoms.", "Electrons between the atoms, as in an electride, count as an atom's unless the density has a maximum there.", "The values leave out spin–orbit coupling."], "structure": {"cell": {"a": 7.351, "c": 3.218}, "sites": [["Zr", "3f", 0.389, 0, 0], ["Rh", "1a", 0, 0, 0], ["Ir", "2d", "1/3", "2/3", 0.5], ["Zn", "3g", 0.7246, 0, 0.5]], "relaxed_in": "r²SCAN", "starting_structure": "a calculated one from the Open Quantum Materials Database"}, "values": {"mean_charges_e": {"Zr": 1.65, "Rh": -1.08, "Ir": -1.86, "Zn": -0.05}, "mean_basin_volumes_Å3": {"Zr": 13.4, "Rh": 19.9, "Ir": 23.6, "Zn": 14.4}}, "ground_state": {"method": "r²SCAN", "program": "our DFT code", "energy_above_hull_meV_per_atom": 63, "magnetic_order": "none"}, "run_times": {"this_property": ["Our DFT code, r²SCAN single point with Bader charges (9 atoms, 735 k-points): 35 s on 4 vCPUs (AMD EPYC)."]}}